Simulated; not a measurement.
{"formula": "MgHf2Pd2", "space_group": "P4/mbm", "property": "plasma frequency and Fermi velocity", "method": {"name": "r²SCAN", "program": "The DFT code and BoltzTraP2 26.3.1", "known_error": "In our tests on 28 metals, its plasma frequencies missed the measured ones by 13% in the median and were mostly too high, most of all in the magnets Fe and FeSn, at 1.7 and 2.6 times the measured."}, "notes": ["BoltzTraP2 interpolated the bands from 714 irreducible k-points. The sums over the Fermi surface are at 300 K, without spin–orbit coupling. The plasma frequency is Drude's, unscreened. All electrons are taken to have one mean free path λ, which isn't calculated. Correlations that make electrons heavier are left out."], "values": {"plasma_frequency_eV": 3.44, "rms_fermi_velocity_1e5_m_per_s": 3.86, "resistivity_times_mean_free_path_1e-16_ohm_m2": 17.2, "lowest_plasma_frequency_eV": 2.86, "highest_plasma_frequency_eV": 4.37, "resistivity_times_mean_free_path_along_best_axis_1e-16_ohm_m2": 10.9, "resistivity_times_mean_free_path_along_worst_axis_1e-16_ohm_m2": 24.1}, "structure": {"cell": {"a": 7.593, "c": 3.284}, "sites": [["Mg", "2a", 0, 0, 0], ["Hf", "4h", 0.1657, 0.6657, 0.5], ["Pd", "4g", 0.3694, 0.8694, 0]], "relaxed_in": "r²SCAN", "starting_structure": "a calculated one from the Alexandria database"}, "ground_state": {"method": "r²SCAN", "program": "dft", "energy_above_hull_meV_per_atom": 36, "magnetic_order": "none"}, "notes_on_the_results": {"notes": ["The plasma frequency is 2.86 eV in the ab plane and 4.37 along c, with a root mean square of 3.44. On their own k-mesh, these sums have 0.57 states per eV and atom at the Fermi level.", "The resistivity times λ is 24.1 × 10⁻¹⁶ Ω m² in the ab plane and 10.9 along c, with a harmonic mean of 17.2."]}, "run_times": {"this_property": ["r²SCAN single point with band energies (10 atoms, 224 k-points, bands at 54 k-points): 36 s on 4 vCPUs (Intel Xeon).", "r²SCAN single point with band energies, 6 runs (10 atoms, 224 k-points): from 8 s (bands at 285 k-points) to 39 s (bands at 714 k-points) on 16 vCPUs, summing to 2.0 min.", "BoltzTraP2, band interpolation and Boltzmann transport, 4 runs (10 atoms, 7 bands): from 5 s (54 irreducible k-points) to 10 s (714 irreducible k-points) on 4 vCPUs (AMD EPYC), summing to 27 s.", "Together these used 36 vCPU-minutes."]}}